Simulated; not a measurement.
{"formula": "Cu2AuInS4", "space_group": "I-42m", "property": "lattice thermal conductivity", "of": {"temperature_K": 300}, "method": {"name": "the phonons' Boltzmann equation with three-phonon, four-phonon and isotope scattering but none by electrons, and wave-like tunnelling between branches, on forces from r²SCAN", "program": "The DFT code, phono3py 4.13 and FourPhonon 1.3, with our own scripts for the force constants", "known_error": "In our tests near 300 K, some in PBEsol, crystals that were too anharmonic for this method or had imaginary modes came out at 0.3 to 4 times the measured value."}, "notes": ["Cu and Au are ordered here on sites with like surroundings, over which a real sample may mix them at random. The conductivity is the ordered model's. Scattering by disorder is left out, so the disordered alloy's may be several times lower, above all where it mixes unlike masses.", "In r²SCAN the crystal has no gap, or one of under 0.1 eV. Heat that electrons carry, which is most of a good metal's, is left out, and so is their scattering of phonons. In our test, InAs, InSb and black phosphorus, whose calculated gaps are under 0.1 eV, came within 13% of their measured conductivities. Cu, TiC and θ-TaN came within 15% of the lattice's part in published calculations that have that scattering, but W was 4 times as high. Al was about 2 to 3.5 times as high as published even without it. TiN, HfN, TaC and NbC, which were checked for their high values, were 4 to 9 times as high as published lattice parts.", "The supercells' electrons are smeared by 0.2 eV, which weakens any anomaly that comes from the Fermi surface.", "Wavevectors q are in the reciprocal axes of the conventional cell.", "The values leave out spin–orbit coupling."], "caution": "Some of these results are doubtful; see the notes after them.", "values": {"conductivity_W_per_m_K": null}, "structure": {"cell": {"a": 5.425, "c": 11.074}, "sites": [["Cu", "4d", 0, 0.5, 0.25], ["Au", "2a", 0, 0, 0], ["In", "2b", 0, 0, 0.5], ["S", "8i", 0.2464, 0.2464, 0.1402]], "relaxed_in": "r²SCAN", "starting_structure": "a calculated one from the Alexandria database"}, "ground_state": {"method": "r²SCAN", "program": "dft", "energy_above_hull_meV_per_atom": 94, "magnetic_order": "none"}, "notes_on_the_results": {"notes": ["The conductivity isn't settled, since at 300 K the calculated widths of its phonons are on average 8.6% of their frequencies, and we trust this perturbation theory only up to 8%. Without four-phonon scattering, whose calculated rates are unsure once they are so high, the mean width would be 5.0%. The fitted force constants give no imaginary phonon.", "The solution itself came to 0.78 W/(m K), as a mean over directions. That and the figures below may be far off, and count as no values. In our tests, crystals that were too anharmonic mostly came out at 0.4 to 0.9 times their measured conductivities, but CuI at 4 times. The force constants were fitted to the forces in 140 randomly displaced supercells, without the long-range forces of Born charges, which need a gap.", "By direction, the solution came to 0.82 W/(m K) in the plane of a and b, and 0.69 along c.", "The heat capacity is 1.87 MJ/(m³ K). In displacements as large as classical thermal motion's, the cubic forces are 26% of the harmonic ones. The strongest bonds set that figure, which says little of a loosely held atom. Over all the modes, most of which carry little heat, the phonons' widths are on average 8.6% of their frequencies, and would be 5.0% without four-phonon scattering. Four-phonon collisions make 31% of the scattering of those that carry the heat.", "Half of the heat is carried by phonons below 74 cm⁻¹, and nine tenths below 135, in a spectrum that reaches 324 and whose widest gap runs from 162 to 243. Half is carried by free paths of over 3.7 nm, in modes that hold 3.5% of the heat capacity. Half is carried by phonons that are faster than 1.4 km/s, and half by those that live longer than 2.5 ps. These medians follow whichever modes still carry the heat, so more scattering can raise them.", "By frequency, in steps of 20 cm⁻¹ from zero, the shares of the heat are 19, 8, 9, 20, 16, 13, 6 and 4%, with 4% above 160. By branch, counted from the lowest at each wavevector, the first 6 carry 11, 12, 8, 5, 7 and 8%, and the other 18 together 49%.", "These are the 8 modes with the largest shares of the heat on this mesh of 1,210 wavevectors, each with its number of equivalent wavevectors, its frequency, speed and lifetime, and their joint share: branch 2 at q = (1/11, 0, 0), ×4, 13 cm⁻¹, 2.2 km/s, 34 ps, 4.1%; branch 1 at q = (1/11, 0, 0), ×4, 11 cm⁻¹, 1.9 km/s, 42 ps, 3.9%; branch 2 at q = (1/11, 1/11, 1/5), ×8, 16 cm⁻¹, 1.6 km/s, 20 ps, 1.9%; branch 1 at q = (2/11, 1/11, 0), ×8, 18 cm⁻¹, 2.3 km/s, 8.4 ps, 1.5%; branch 1 at q = (1/11, 1/11, 1/5), ×8, 14 cm⁻¹, 1.6 km/s, 12 ps, 1.2%; branch 1 at q = (0, 0, 1/5), ×2, 12 cm⁻¹, 1.9 km/s, 25 ps, 1.2%; branch 2 at q = (0, 0, 1/5), ×2, 12 cm⁻¹, 1.9 km/s, 25 ps, 1.2%; branch 3 at q = (0, 0, 1/5), ×2, 25 cm⁻¹, 4.0 km/s, 5.2 ps, 1.2%. The modes nearest Γ also stand for the longer waves that the mesh misses, so their shares, and those of the lowest frequencies, depend on the mesh. The four-phonon rates are sampled at random, so the lifetime and share of a mode that is scattered mostly that way can be far off.", "It would be 57% higher without four-phonon scattering, the same with one isotope of each element, and the same by relaxation times, which treat every collision as resisting the flow. Tunnelling between modes gives 23% of it, or 0.18 W/(m K), which is left out of the shares of the heat above. Our own correction for the longest sound waves, which phono3py's mesh samples poorly, gives 6% of the conductivity. In grains of 100 nm, whose walls scatter every phonon, it is 0.72 W/(m K), or 92% as much. That includes 0.18 W/(m K) of tunnelling, which was calculated again with the walls' scattering added to the modes' widths. Of the heat in those grains, tunnelling aside, half is carried below 77 cm⁻¹ and nine tenths below 138, and the lowest three branches carry 26%. With tunnelling, the conductivity within such a grain is 0.76 W/(m K) along a, 0.76 along b and 0.65 along c. Tunnelling isn't calculated again for the mean values without four-phonon scattering and with one isotope of each element, but is held at 0.18 W/(m K).", "By the fitted force constants, the lowest optical mode at Γ is 41 cm⁻¹, moving the atoms mostly perpendicular to c, with 56% of its kinetic energy on Au, 27% on Cu and 13% on S; and the lowest mode of the waves that double the cell, at q = (1/2, 1/2, 0), is 21 cm⁻¹, moving the atoms mostly perpendicular to c, with 84% of its kinetic energy on Au. Under 40 cm⁻¹ the fit can be off by tens of cm⁻¹, and can hide a weak instability. A mode can be low because its atoms are heavy, so these shares needn't show which atom is held most loosely.", "At 300 K its phonons are strongly damped. Heat then also shifts their frequencies, which is left out, and can change the value by a third or more.", "A separate calculation of its harmonic spectrum, by frozen waves, found no imaginary mode at its own wavevectors."]}, "run_times": {"this_property": ["Drawing of randomly displaced supercells: 1 s on 4 vCPUs (AMD EPYC).", "r²SCAN single point, 144 runs: from 6 s (24 atoms, 32 k-points) to 57 s (40 atoms, 24 k-points) on 16 vCPUs, summing to 45 min.", "phono3py and FourPhonon, phonon Boltzmann transport with three-phonon scattering and randomly sampled four-phonon processes, after a fit of force constants to given forces (8 atoms, 1,210 three-phonon q-points): 2.7 min on 16 vCPUs (AMD EPYC).", "Together these used 13 vCPU-hours."]}}